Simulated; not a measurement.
{"formula": "CdFe3(CO3)4", "space_group": "P1", "property": "refractive index and optical absorption", "method": {"name": "r²SCAN+U by independent particles, moved to HSE06's gap, without excitons, local fields, phonons or spin–orbit coupling", "program": "dft", "known_error": "We have no test on magnets, and in our tests on 54 other crystals with direct gaps over 1.2 eV, it missed the refractive index measured below the gap by 3% on average."}, "notes": ["In a magnet one shift for all transitions is crude, and those within an ion's own shell, which colour many such crystals, are missing.", "The onsets share the error of HSE06's gap. In our tests on 44 magnetic insulators of 3d metals, HSE06 missed the measured gap, mostly an edge of absorption, by 0.7 eV on average, and was usually too wide.", "The remaining notes are on the crystal's structure and ground state.", "In our tests on oxides, the gap in r²SCAN with a U missed measured ones by 0.5 eV on average, and was about as often too wide as too narrow.", "r²SCAN+U can choose the wrong magnetic order, or give one to a crystal that really has none.", "With a U, an order of the d orbitals can distort a crystal far more than it really does."], "caution": "The crystal's structure or ground state is in some doubt; see the notes after the results.", "structure": {"cell": {"a": 6.066, "b": 6.16, "c": 6.176, "alpha": 103.11, "beta": 102.95, "gamma": 102.38}, "sites": [["Cd", "1a", 0, 0, 0], ["Fe", "1a", 0.4635, 0.0012, 0.5375], ["Fe", "1a", 0.5348, 0.4597, 0.9958], ["Fe", "1a", 0.999, 0.5327, 0.4662], ["C", "1a", 0.0364, 0.4976, 0.9621], ["C", "1a", 0.4997, 0.499, 0.5004], ["C", "1a", 0.5006, 0.9611, 0.0371], ["C", "1a", 0.9628, 0.0372, 0.5006], ["O", "1a", 0.0277, 0.6249, 0.8241], ["O", "1a", 0.098, 0.904, 0.5018], ["O", "1a", 0.1817, 0.3724, 0.9741], ["O", "1a", 0.3596, 0.6287, 0.4968], ["O", "1a", 0.3727, 0.9723, 0.1774], ["O", "1a", 0.4994, 0.0938, 0.9045], ["O", "1a", 0.4993, 0.3643, 0.6311], ["O", "1a", 0.6293, 0.8203, 0.0264], ["O", "1a", 0.6396, 0.505, 0.3726], ["O", "1a", 0.821, 0.0292, 0.6279], ["O", "1a", 0.8988, 0.493, 0.0916], ["O", "1a", 0.9707, 0.1756, 0.3735]], "relaxed_in": "r²SCAN+U (U = 2.5 eV on Fe)", "starting_structure": "a calculated one from the Alexandria database"}, "values": {"refractive_index_at_long_wavelengths": 1.79, "electronic_permittivity": 3.2, "refractive_index_at_589_nm": 1.82, "refractive_index_at_589_nm_by_polarisation": {"at 64° from b": 1.66, "at 28° from c": 1.89, "at 30° from a": 1.89}, "birefringence_at_long_wavelengths": 0.217, "birefringence_at_589_nm": 0.233, "abbe_number": 37, "onset_of_direct_absorption_at_1_per_μm_eV": 3.77, "onset_above_band_gap_eV": 0.51, "onset_of_direct_absorption_at_10_per_μm_eV": 5.85, "direct_absorption_at_589_nm_per_μm": 0, "efficiency_of_an_ideal_solar_cell_0.5_μm_thick_by_direct_absorption_percent": 0.5}, "ground_state": {"method": "r²SCAN+U", "program": "dft", "energy_above_hull_meV_per_atom": 26, "magnetic_order": "ferrimagnetic"}, "notes_on_the_results": {"notes": ["Every transition is moved up by 0.65 eV, which makes the least direct gap 3.32 eV, as in HSE06. The band gap in HSE06 is 3.26 eV, and without phonons nothing is absorbed between the two.", "The transition across r²SCAN+U's least direct gap, at Γ, is forbidden or nearly so: its Kane energy 2|p|²/m is under 0.01 eV. The first transition at that point whose mean Kane energy is 1 eV or more lies 2.66 eV higher.", "Direct absorption that is under 1 per μm, but can still matter in a thick piece, begins at the least direct gap of 3.32 eV.", "Some polarisation reaches 1 per μm at 3.74 eV, and at 4.68 eV all of them do, a spread of 0.94 eV. The first polarisation lies at 25° from c and the last at 54° from a, 90° apart. In between, the strongest absorption falls back to 0.39 per μm, at 4.52 eV.", "Up to 10 eV, the mean ε₂, smoothed by 0.1 eV, has a peak of 3.1 at 8.1 eV.", "The remaining notes are on the crystal's structure and ground state.", "The crystal's structure is within 0.1 Å of space group C2.", "The crystal's relaxation began in space group R32 with 20 atoms in the primitive cell, and didn't keep that symmetry."]}, "run_times": {"this_property": ["HSE06 single point with band energies (20 atoms, 48 k-points, bands at 4 k-points, spin-polarised): 3.2 min on 16 vCPUs (Intel Xeon).", "r²SCAN+U single point with independent-particle optics (20 atoms, 6×6×6 k-mesh, 146 bands, k·p interpolation between the k-points, spin-polarised): 2.9 min on 16 vCPUs (Intel Xeon).", "r²SCAN+U single point with independent-particle optics (20 atoms, 6×6×6 k-mesh, 1 k-point for the optics, 44 empty bands, spin-polarised): 6.2 min on 16 vCPUs (Intel Xeon).", "Together these used 3.3 vCPU-hours."]}}